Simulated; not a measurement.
{"formula": "AgI3O8", "space_group": "Pnc2", "property": "point defect", "of": {"defect": "Li on Ag's site", "site": ["Ag", "2a", 0, 0, 0]}, "method": {"name": "HSE06 supercell at one k-point, with the atoms held where r²SCAN left them after a search in PBEsol, and corrected for its size", "program": "VASP 6.6.1, with our DFT code for the band gap and the permittivities, and pydefect 0.10.1 for the correction"}, "notes": ["An electron that might trap itself beside it wasn't sought.", "The remaining notes are on the crystal's structure and ground state.", "r²SCAN puts Cu's and Ag's filled d levels too high, so such a compound's gap is typically 0.8 to 1.5 eV too narrow, and can close.", "With spin–orbit coupling a gap in r²SCAN is usually too narrow, so it needn't be nearer the real one than the gap without."], "caution": "Some of these results are doubtful; see the notes after them.", "structure": {"cell": {"a": 8.19, "b": 8.168, "c": 11.74}, "sites": [["Ag", "2a", 0, 0, 0], ["Ag", "2b", 0.5, 0, 0.028], ["I", "2a", 0, 0, 0.5731], ["I", "2b", 0.5, 0, 0.4507], ["I", "4c", 0.2542, 0.2192, 0.8221], ["I", "4c", 0.2717, 0.7445, 0.705], ["O", "4c", 0.0526, 0.1655, 0.67], ["O", "4c", 0.079, 0.2454, 0.4124], ["O", "4c", 0.2348, 0.5689, 0.6152], ["O", "4c", 0.2336, 0.5903, 0.0877], ["O", "4c", 0.2755, 0.0031, 0.8461], ["O", "4c", 0.3331, 0.5445, 0.8531], ["O", "4c", 0.4188, 0.2387, 0.4379], ["O", "4c", 0.4876, 0.7382, 0.1822]], "relaxed_in": "r²SCAN", "starting_structure": "a measured one from the Crystallography Open Database"}, "values": {"stable_charges": null, "transition_levels": null}, "ground_state": {"method": "r²SCAN", "program": "our DFT code", "energy_above_hull_meV_per_atom": 0, "magnetic_order": "none"}, "notes_on_the_results": {"notes": ["Charges from +2 to −2 were calculated, in a supercell of 96 atoms whose images lie 11.6 Å apart. There, at one mean-value k-point, away from Γ, VASP relaxed 19 defect structures with PBEsol, and then, with r²SCAN, the best at each charge that the defect held. A relaxation stops, often at its first step in the second functional, once it is predicted to gain under 4 meV more in the first or 8 meV in the second, and that gain is counted. One that runs out of steps may have up to 50 meV left. The size correction (after Kumagai and Oba) uses a static permittivity of 8 to 22 by axis. Of two sites it is on the one that is lowest at a charge of 0, by 0.08 eV in PBEsol. Its other charges were started only there, and on another site its levels may differ.", "VASP then ran HSE06 on four of the defect's structures and on the perfect cell, with the atoms held. Those are the states that were stable in r²SCAN or might become so, and the hybrid hasn't tested any other charge. The valence-band top is the perfect cell's highest level, moved by r²SCAN's step from its k-point to the true top, and the gap of 3.7 eV is HSE06's by our DFT code. These values leave out spin–orbit coupling, which narrows the ground state's gap by 0.22 eV.", "Its levels in HSE06 aren't settled, since the study in r²SCAN, with self-interaction taken out, traps a hole on it, and the hybrid binds it less than that study does, and by under 0.6 eV if at all, on a structure from that study.", "Counting from the valence-band top, the study from r²SCAN's energies, in the same gap, has (+1/0) at 0.68 eV; (0/−2) at 2.16 eV. That study's energy at a charge of +1 isn't plain r²SCAN's, whose self-interaction tends to spread a carrier. The trapped hole's energy is taken from its orbital, as calculated in the same structure without that carrier. Not all of that study's levels are settled.", "These further numbers aren't settled. By HSE06's own states, at +1, 0, −1 and −2, (+1/0) lies 0.21 eV above the valence-band top, and (0/−2) lies 1.51 eV below the conduction-band bottom.", "The remaining notes are on the crystal's structure and ground state.", "The ground state's band edges weren't searched for again with spin–orbit coupling, so its gap with that may be too wide."], "on_the_method": {"known_error": "This sort of defect wasn't checked systematically, but donors' levels deeper than 0.1 eV were 0.3 eV from measured ones on average, and anion vacancies' 0.5 eV."}}, "run_times": {"this_property": ["Our DFT code, r²SCAN single point (48 atoms, 18 k-points): 40 s on 4 vCPUs (AMD EPYC).", "Our DFT code, HSE06 single point with band energies (48 atoms, 18 k-points, bands at 2 k-points): 9.1 min on 32 vCPUs (AMD EPYC).", "Our DFT code, r²SCAN single point with band energies (48 atoms, 24 k-points, bands at 4 k-points): 23 s on 16 vCPUs (AMD EPYC).", "Our DFT code, r²SCAN DFPT Γ-point phonons, permittivity and Born charges with their ground state (48 atoms, 24 k-points, further k-points of its own for the field's response): 8.5 min on 16 vCPUs (AMD EPYC).", "pydefect, finite-size charge corrections, 25 runs: 2 to 3 s each on 4 vCPUs, summing to 66 s.", "Its runs, timed or not, include those on the perfect crystal, and the semilocal search for the defect's structures."]}}